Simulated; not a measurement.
{"material": "amorphous Sb₅Se₉₅", "family": "selector and phase-change alloys", "design": {"base": "Se", "second": "Sb", "second_percent": 5, "third": null, "third_percent": 0, "fourth": null, "fourth_percent": 0}, "nominal_atomic_percent": {"Sb": 5.0, "Se": 95.0}, "method": "One cell of this glass, which learned potentials quenched from the melt and DFT then relaxed. One cell's values scatter about the glass's. The melts were cooled under a load, which was chosen to bring six trial glasses near their measured densities. So fast a quench leaves more disorder than a real glass has, and the composition may really crystallise or unmix. VASP then calculated the cells in r²SCAN+rVV10 at one k-point, without spin. A cell counts as relaxed if no force is over 0.15 eV/Å. A learned potential proposes how the ions follow a strain or a field, and directions in which it slides are pinned. That can leave one cell's modulus a fifth too high. The moduli are Voigt's averages, an upper bound. Neighbours are counted within 0.4 Å of the sum of their covalent radii but not across four-membered rings, and their means are over the atoms. The mean bond length averages each kind of bond's median. The formation energy is from the elements' crystals and molecules, whose runs had their own cutoff and k-meshes, with no correction. The electrons' responses are plain r²SCAN's. The spectrum is of independent electrons on a finer mesh, with the empty bands raised by HSE06's shift. Tauc's line is fitted where α is 100,000 to 400,000 per cm. The index is at 1550 nm, from that spectrum alone. The index leaves out the defects' absorption, below the Tauc gap or under 0.25 eV in r²SCAN. A nearly gapless cell's index can be a fifth from the others'.", "check_against_measurements": {"summary": "Against measurements on chalcogenide films and glasses, this method's mean error, and its root-mean-square error in a change, were: density 3% low and 4% (32 cases, and 1 with no value); Young's modulus 14% low and 20% (32 cases); index 7% high and 11% (18 cases); dielectric constant κ 4% high and 24% (8 cases, and 2 with no value); Tauc gap 22% low and 29% (27 cases). Over amorphous materials of all sorts, they were 1% high and 2% for 50 bond lengths, and 1% high and 13% for 53 coordination numbers. Between like materials the Tauc gap did no better than predicting no change. There were too few cases to judge dielectric constant κ. No formation energy or thermal conductivity was compared.", "properties": {"density": {"bar": "met", "least_change_taken_as_resolved": "10%"}, "Young's modulus": {"bar": "missed, with an error in a change of 20%, against a bar of 13% and 44% for predicting no change", "least_change_taken_as_resolved": "22%"}, "refractive index": {"bar": "missed, with an error in a change of 11%, against a bar of 3.5% and 22% for predicting no change", "least_change_taken_as_resolved": "13%"}, "mean bond length": {"bar": "missed, with an error in a change of 2.7% among films, against a bar of 2% and 22% for predicting no change", "least_change_taken_as_resolved": "4%"}, "mean coordination number": {"bar": "missed, with an error in a change of 13% (15% among films), against a bar of 10% and 69% for predicting no change", "least_change_taken_as_resolved": "17%"}}, "failed": {"Tauc gap, between like materials": "an error in a change of 29%, against a bar of 9% and 24% for predicting no change"}}, "atoms_in_the_cell": {"Sb": 6, "Se": 95}, "density_g_per_cm3": 4.33, "youngs_modulus_gpa": 12.951, "mean_coordination": 2.059, "mean_bond_length_angstrom": 2.404, "formation_energy_ev_per_atom": 0.062, "bulk_modulus_gpa": 10.513, "shear_modulus_gpa": 5.002, "failures": [], "structure_from_the_learned_potential": {"cubic_cell_side_angstrom": 14.662, "positions_angstrom": {"Sb": [[9.854, 13.531, 11.927], [14.498, 3.569, 8.524], [12.567, 14.336, 9.393], [7.195, 10.338, 3.196], [0.019, 6.821, 10.301], [1.686, 2.323, 5.239]], "Se": [[5.71, 8.626, 13.992], [12.965, 1.151, 5.789], [4.869, 13.719, 4.321], [0.867, 5.83, 13.548], [8.531, 12.971, 1.024], [14.186, 3.53, 3.87], [8.083, 5.606, 14.338], [1.22, 0.0, 8.382], [6.242, 13.359, 0.865], [4.412, 14.302, 6.514], [2.997, 3.716, 3.486], [9.84, 0.89, 3.86], [11.991, 10.292, 0.722], [1.371, 5.148, 1.041], [12.865, 5.547, 8.922], [4.265, 5.044, 8.222], [2.725, 8.215, 4.387], [4.24, 7.965, 2.631], [6.193, 5.935, 7.063], [13.49, 9.45, 10.019], [6.195, 4.756, 2.462], [1.075, 4.544, 6.436], [14.55, 12.763, 8.764], [12.594, 12.559, 0.988], [9.886, 3.918, 2.045], [5.733, 2.886, 13.035], [8.562, 0.703, 10.606], [2.918, 10.231, 10.895], [6.187, 6.906, 3.436], [1.101, 13.661, 4.693], [13.675, 14.007, 11.961], [11.588, 9.858, 7.47], [9.101, 1.722, 1.806], [12.698, 6.822, 5.884], [5.013, 12.644, 10.29], [1.603, 4.522, 10.171], [11.97, 9.042, 11.75], [1.462, 0.526, 0.15], [4.557, 0.228, 9.878], [14.182, 2.737, 11.818], [10.195, 6.444, 13.703], [6.794, 6.867, 12.849], [3.058, 10.537, 4.862], [5.349, 11.268, 1.577], [10.461, 6.619, 6.352], [3.065, 7.91, 11.434], [11.842, 3.321, 6.235], [13.887, 9.196, 14.559], [5.168, 3.242, 9.339], [11.621, 14.238, 6.738], [2.124, 2.37, 13.611], [2.654, 10.618, 7.187], [2.175, 11.571, 14.224], [4.164, 1.972, 6.614], [11.968, 3.762, 0.932], [1.583, 7.353, 8.261], [0.027, 11.691, 3.927], [8.592, 9.25, 1.31], [9.283, 7.511, 2.786], [3.124, 13.655, 13.982], [8.013, 11.636, 12.142], [8.781, 2.364, 12.24], [1.143, 11.033, 12.157], [5.297, 3.347, 4.09], [5.965, 12.782, 12.467], [0.69, 9.332, 7.332], [8.581, 12.543, 3.349], [13.543, 4.779, 12.815], [12.62, 12.613, 3.319], [12.682, 1.173, 12.938], [5.415, 4.523, 11.41], [5.133, 9.032, 8.532], [12.647, 8.434, 4.149], [8.205, 2.885, 6.477], [4.091, 3.207, 0.017], [2.287, 0.48, 10.423], [10.836, 12.428, 9.823], [9.865, 9.363, 10.888], [7.997, 0.867, 5.321], [0.095, 6.575, 2.428], [3.46, 7.96, 13.742], [2.781, 14.247, 3.211], [0.693, 8.735, 1.669], [7.69, 11.702, 8.215], [10.739, 3.54, 11.558], [9.059, 12.299, 6.421], [10.185, 2.742, 7.742], [10.143, 5.8, 11.448], [5.927, 10.744, 6.979], [6.834, 8.332, 9.831], [10.283, 10.46, 5.59], [7.663, 6.21, 8.766], [10.229, 8.174, 8.294], [13.226, 2.22, 2.123], [11.557, 7.186, 2.468]]}}, "structure_relaxed_by_dft": {"cubic_cell_side_angstrom": 14.67, "positions_angstrom": {"Sb": [[9.724, 13.688, 11.995], [0.03, 3.615, 8.523], [12.749, 14.267, 9.588], [7.12, 10.293, 3.246], [0.204, 6.851, 10.274], [1.726, 2.405, 5.179]], "Se": [[5.711, 8.528, 14.065], [13.083, 1.042, 5.703], [4.881, 13.652, 4.324], [0.834, 5.798, 13.667], [8.374, 12.844, 0.964], [14.147, 3.525, 3.91], [8.138, 5.547, 14.343], [1.206, 14.597, 8.243], [6.074, 13.205, 0.844], [4.423, 14.274, 6.532], [3.068, 3.765, 3.436], [9.834, 0.859, 3.848], [11.884, 10.228, 0.758], [1.141, 5.085, 1.172], [13.019, 5.534, 8.928], [4.451, 5.122, 8.202], [2.708, 8.134, 4.417], [4.114, 7.823, 2.596], [6.384, 6.074, 7.114], [13.521, 9.58, 9.861], [6.286, 4.753, 2.47], [1.217, 4.622, 6.417], [14.652, 12.649, 8.769], [12.484, 12.51, 0.885], [9.934, 3.924, 2.024], [5.65, 2.814, 13.046], [8.309, 0.774, 10.716], [2.919, 10.123, 10.937], [6.135, 6.888, 3.443], [1.129, 13.706, 4.609], [13.866, 14.056, 12.038], [11.625, 10.174, 7.409], [9.079, 1.755, 1.829], [12.632, 7.022, 6.104], [4.882, 12.573, 10.201], [1.752, 4.638, 10.195], [12.055, 8.788, 11.513], [1.402, 0.417, 0.175], [4.557, 0.187, 9.771], [14.082, 2.79, 11.86], [10.258, 6.375, 13.664], [6.827, 6.794, 12.866], [3.074, 10.482, 4.777], [5.249, 11.091, 1.593], [10.474, 6.675, 6.788], [3.131, 7.801, 11.433], [12.127, 3.214, 6.305], [13.767, 9.088, 14.618], [5.302, 3.282, 9.311], [11.82, 14.175, 6.739], [2.005, 2.313, 13.658], [2.666, 10.689, 7.093], [2.202, 11.462, 14.261], [4.172, 1.916, 6.501], [12.024, 3.712, 0.898], [1.658, 7.441, 8.168], [14.657, 11.774, 3.853], [8.568, 9.226, 1.372], [9.183, 7.395, 2.754], [3.065, 13.58, 13.965], [7.993, 11.66, 12.127], [8.697, 2.408, 12.359], [1.128, 10.861, 12.228], [5.335, 3.309, 4.08], [5.887, 12.629, 12.371], [0.664, 9.431, 7.35], [8.427, 12.558, 3.301], [13.514, 4.878, 12.786], [12.61, 12.735, 3.212], [12.653, 1.135, 12.954], [5.526, 4.5, 11.417], [5.145, 9.119, 8.491], [12.427, 8.516, 4.25], [8.52, 3.055, 6.514], [3.991, 3.23, 14.63], [2.298, 0.571, 10.254], [10.84, 12.535, 9.974], [9.96, 9.185, 10.678], [8.041, 1.06, 5.371], [14.628, 6.605, 2.57], [3.504, 7.776, 13.754], [2.879, 14.36, 3.204], [0.585, 8.716, 1.735], [7.646, 11.897, 8.185], [10.737, 3.398, 11.627], [9.016, 12.513, 6.405], [10.411, 2.65, 7.834], [10.187, 5.662, 11.424], [5.927, 10.868, 6.937], [6.782, 8.512, 9.912], [10.262, 10.68, 5.529], [7.777, 6.433, 8.885], [9.945, 8.694, 8.178], [13.208, 2.177, 2.189], [11.498, 7.152, 2.559]]}}, "run_times": ["melt and quench on a learned NEP in LAMMPS, and an anneal on PET-MAD-S 1.6, 6 runs (97 to 101 atoms): 680 to 1,158 s each on 4 vCPUs (AMD EPYC, Intel Xeon).", "r²SCAN+rVV10 relaxation in VASP, 6 runs (97 to 101 atoms): 919 to 2,562 s each on 16 vCPUs (AMD EPYC).", "r²SCAN response to a field in VASP, 3 runs (97 to 101 atoms): 1,474 to 7,186 s each on 16 vCPUs (AMD EPYC, Intel Xeon).", "r²SCAN+rVV10 force constants in VASP, 3 runs (97 to 101 atoms): 640 to 764 s each on 16 vCPUs (AMD EPYC, Intel Xeon).", "r²SCAN+rVV10 elastic constants in VASP, 5 runs (97 to 101 atoms): 921 to 1,307 s each on 16 vCPUs (AMD EPYC).", "HSE06 levels in VASP, 4 runs (97 to 101 atoms): 164 to 285 s each on 16 vCPUs (AMD EPYC).", "r²SCAN optical spectrum in VASP, 4 runs (97 to 101 atoms): 688 to 1,066 s each on 16 vCPUs (AMD EPYC, Intel Xeon).", "r²SCAN response to a field in VASP, with no result: 97 s on 16 vCPUs (AMD EPYC).", "r²SCAN+rVV10 elastic constants in VASP, with no result: 337 s on 16 vCPUs (AMD EPYC)."]}